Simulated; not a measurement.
{"formula": "NaMo2(PO4)3", "space_group": "C2", "property": "phonon spectrum", "method": {"name": "harmonic phonons by finite displacements in r²SCAN+U", "program": "The DFT code for the forces and phonopy 4.13 for the interpolation, with our own scripts for the force constants and sums", "known_error": "In our tests of r²SCAN on magnetic insulators, mostly with a U, the highest optical frequency at Γ, without any longitudinal shift, was typically 1% from the measured one and at worst 35% (17 crystals), and the entropy, which lacks the spins' part, up to 22% too low (4)."}, "notes": ["The force constants are from frozen waves at 6 distinct wavevectors, on a superlattice that is at least 17 Å across.", "The LO–TO splitting is from Born charges and ε∞ found by perturbation theory with PBEsol+U, on the crystal as relaxed in PBEsol+U, with a U of 4.38 eV on Mo, so the longitudinal modes and the highest frequency are less sure than the rest.", "The optical frequencies at Γ are without the shift of the longitudinal modes.", "The sums over the modes are given whether or not the crystal survives to each temperature, and leave out anharmonicity, thermal expansion and the spins' part.", "An instability between the calculated wavevectors could be missed, as could a weak one to a uniform strain.", "The Debye temperature is that of a Debye spectrum with the same mean frequency, and can lie far from the usual one, which rests on the sound waves.", "The dispersion's lines are in the reciprocal axes of the conventional cell, and run from Γ up to the wave that doubles the primitive cell. A point with * is interpolated, which is least sure for the lowest branches, and can make a real mode imaginary. At ζ = 0 the longitudinal modes have their shift for that direction. Only the lowest and the highest modes are listed, and … stands for the rest.", "Wavevectors q are in the reciprocal axes of the conventional cell.", "The remaining notes are on the crystal's structure and ground state.", "The gap in r²SCAN+U may be too narrow, but a U on Mo or W can also open a gap in a crystal that is really a metal.", "r²SCAN+U can choose the wrong magnetic order, or give one to a crystal that really has none.", "With a U, an order of the d orbitals can distort a crystal far more than it really does."], "caution": "Some of these results are doubtful; see the notes after them.", "values": {"has_imaginary_modes": false, "highest_frequency_cm-1": 1241, "optical_frequencies_at_gamma_cm-1": [63, 64, 69, 101, 107, 108, 114, 116, 120, 130, 138, 138, 142, 148, 150, 152, 157, 159, 161, 170, 170, 177, 182, 192, 203, 205, 207, 210, 215, 221, 223, 235, 235, 241, 247, 248, 253, 265, 267, 295, 300, 302, 307, 312, 317, 329, 331, 346, 351, 365, 375, 378, 384, 412, 415, 419, 419, 422, 423, 436, 437, 445, 466, 527, 534, 536, 540, 544, 548, 551, 562, 562, 568, 573, 579, 631, 638, 644, 664, 665, 688, 908, 923, 958, 959, 971, 982, 992, 1000, 1000, 1011, 1023, 1025, 1044, 1053, 1063, 1063, 1065, 1066, 1072, 1083, 1088, 1198, 1203, 1203], "highest_longitudinal_frequency_at_gamma_cm-1": 1241, "frequencies_at_zone_boundary_cm-1": {"q = (1, 0, 1/2)": [53, 55, 68, 78, 87, 87, 96, 97, 103, 104, 112, 112, 119, 122, 133, 138, 140, 150, 154, 163, 167, 169, 176, 177, 178, 180, 194, 195, 210, 211, 211, 219, 221, 231, 231, 233, 241, 245, 250, 254, 257, 260, 286, 294, 312, 314, 324, 331, 332, 341, 345, 353, 357, 364, 393, 400, 412, 416, 420, 422, 432, 432, 437, 440, 444, 452, 530, 531, 546, 548, 549, 550, 557, 560, 562, 565, 569, 571, 644, 649, 649, 654, 665, 679, 927, 930, 954, 965, 966, 980, 992, 1003, 1009, 1022, 1031, 1041, 1042, 1052, 1060, 1063, 1066, 1073, 1076, 1080, 1180, 1194, 1216, 1217], "q = (1/2, 1/2, 0)": [56, 58, 70, 77, 85, 87, 96, 97, 103, 107, 109, 112, 120, 124, 130, 133, 149, 150, 158, 164, 168, 170, 176, 178, 180, 182, 190, 196, 202, 209, 213, 218, 222, 226, 230, 231, 236, 243, 252, 259, 261, 263, 286, 294, 308, 315, 318, 324, 328, 334, 347, 358, 360, 364, 397, 402, 414, 414, 421, 421, 431, 432, 433, 438, 446, 455, 530, 537, 540, 547, 547, 552, 557, 557, 564, 566, 569, 572, 644, 645, 653, 658, 666, 673, 932, 945, 949, 959, 963, 979, 986, 1002, 1009, 1022, 1034, 1042, 1054, 1056, 1060, 1063, 1066, 1072, 1079, 1084, 1183, 1185, 1206, 1211], "q = (1/2, 1/2, 1/2)": [66, 75, 77, 80, 83, 88, 89, 97, 98, 101, 107, 112, 113, 119, 122, 124, 129, 135, 139, 146, 159, 168, 178, 180, 184, 189, 194, 198, 205, 209, 213, 219, 224, 228, 232, 240, 249, 257, 259, 267, 272, 280, 286, 297, 305, 312, 323, 327, 332, 336, 345, 354, 360, 361, 391, 394, 400, 412, 421, 423, 423, 428, 439, 443, 446, 452, 531, 536, 540, 542, 551, 554, 557, 558, 563, 565, 566, 576, 643, 645, 658, 660, 663, 671, 924, 935, 956, 966, 971, 988, 998, 1000, 1006, 1019, 1029, 1035, 1049, 1058, 1059, 1065, 1068, 1070, 1072, 1080, 1160, 1200, 1203, 1227], "q = (1, 0, 0)": [67, 72, 76, 82, 82, 89, 93, 93, 99, 106, 109, 111, 117, 120, 120, 126, 130, 137, 138, 140, 149, 176, 180, 180, 184, 185, 187, 192, 206, 208, 213, 224, 230, 235, 239, 240, 248, 249, 260, 261, 274, 274, 287, 303, 308, 310, 324, 325, 329, 339, 348, 352, 358, 364, 386, 398, 405, 406, 420, 424, 425, 429, 436, 441, 444, 456, 534, 536, 539, 543, 546, 549, 556, 557, 565, 569, 572, 574, 641, 648, 658, 658, 668, 668, 920, 925, 958, 962, 973, 986, 990, 999, 1004, 1025, 1028, 1045, 1046, 1059, 1059, 1066, 1070, 1070, 1075, 1080, 1165, 1183, 1218, 1223], "q = (0, 0, 1/2)": [75, 76, 76, 78, 82, 83, 94, 94, 96, 99, 117, 119, 120, 120, 127, 127, 150, 154, 158, 158, 162, 163, 176, 183, 184, 185, 190, 194, 196, 203, 216, 226, 227, 232, 232, 239, 242, 245, 248, 253, 258, 261, 296, 296, 305, 308, 310, 319, 321, 327, 335, 342, 382, 391, 400, 403, 409, 410, 417, 417, 429, 431, 432, 435, 459, 462, 536, 540, 541, 542, 546, 547, 555, 557, 567, 569, 572, 574, 649, 651, 652, 653, 670, 673, 917, 934, 946, 955, 972, 983, 986, 998, 1012, 1022, 1029, 1041, 1051, 1058, 1060, 1065, 1069, 1070, 1073, 1081, 1164, 1171, 1230, 1230]}, "dispersion_cm-1": {"(ζ, 0, 0)": {"ζ = 0": [0, 0, 0, 64, 64, 69, 101, 107, 108, 116, 116, 120, 129, 138, 138, 142, 148, "…", 1088, 1159, 1203, 1203, 1218], "ζ = 1/2*": [47, 48, 68, 77, 87, 89, 95, 100, 104, 111, 112, 113, 120, 121, 126, "…", 1085, 1162, 1190, 1215, 1220], "ζ = 1": [67, 72, 76, 82, 82, 89, 93, 93, 99, 106, 109, 111, 117, 120, 121, "…", 1080, 1165, 1183, 1218, 1223]}, "(0, ζ, 0)": {"ζ = 0": [0, 0, 0, 63, 64, 69, 101, 107, 108, 114, 116, 122, 130, 138, 138, 143, 149, "…", 1083, 1088, 1164, 1198, 1203, 1203], "ζ = 1/2*": [57, 63, 67, 73, 75, 81, 93, 102, 107, 107, 110, 117, 120, 124, 128, "…", 1083, 1177, 1189, 1206, 1212], "ζ = 1": [67, 72, 76, 82, 82, 89, 93, 93, 99, 106, 109, 111, 117, 120, 121, "…", 1080, 1165, 1183, 1218, 1223]}, "(0, 0, ζ)": {"ζ = 0": [0, 0, 0, 63, 64, 69, 101, 107, 108, 114, 116, 120, 129, 138, 138, 142, 148, "…", 1088, 1123, 1203, 1203, 1241], "ζ = 1/4*": [45, 47, 62, 70, 71, 76, 96, 102, 108, 112, 113, 118, 121, 124, 136, "…", 1084, 1138, 1193, 1214, 1239], "ζ = 1/2": [75, 76, 76, 78, 82, 83, 94, 94, 96, 99, 117, 119, 119, 120, 127, "…", 1073, 1081, 1164, 1171, 1230, 1230]}}, "density_of_states": {"bin_width_cm-1": 100, "percent_of_modes": [7, 19, 15, 11, 10, 11, 6, 0, 0, 7, 12, 2, 2]}, "mean_frequency_cm-1": 478, "mean_frequency_by_element_cm-1": {"Na": 155, "Mo": 254, "P": 647, "O": 500}, "debye_temperature_of_the_mean_frequency_K": 917, "widest_gap_cm-1": 219, "branch_groups": [{"branches": 66, "range_cm-1": [0, 466], "kinetic_energy_percent": {"O": 67, "Mo": 17}}, {"branches": 12, "range_cm-1": [527, 579], "kinetic_energy_percent": {"O": 58, "P": 37}}, {"branches": 6, "range_cm-1": [631, 689], "kinetic_energy_percent": {"O": 62, "P": 33}}, {"branches": 9, "range_cm-1": [908, 1012], "kinetic_energy_percent": {"O": 64, "P": 36}}, {"branches": 11, "range_cm-1": [1019, 1088], "kinetic_energy_percent": {"O": 81, "P": 18}}, {"branches": 4, "range_cm-1": [1123, 1241], "kinetic_energy_percent": {"O": 67, "P": 33}}], "zero_point_energy_meV_per_atom": 88.9, "vibrational_free_energy_meV_per_atom": {"50 K": 89, "100 K": 87, "200 K": 79, "298 K": 64, "600 K": -13, "1000 K": -166}, "vibrational_entropy_J_per_K_mol_atoms": {"50 K": 1.2, "100 K": 4.5, "200 K": 11.4, "298 K": 17.3, "600 K": 30.8, "1000 K": 42.4}, "isochoric_heat_capacity_J_per_K_mol_atoms": {"50 K": 2.8, "100 K": 7.1, "200 K": 13.0, "298 K": 16.5, "600 K": 21.6, "1000 K": 23.6}, "isochoric_specific_heat_at_298_K_J_per_g_K": 0.596, "mean_on_site_force_constant_N_per_m": {"Na": 39, "Mo": 496, "P": 980, "O": 348}, "rms_displacement_along_one_axis_at_298_K_Å": {"Na": 0.145, "Mo": 0.064, "P": 0.068, "O": 0.108}, "rms_displacement_along_one_axis_at_0_K_Å": {"Na": 0.075, "Mo": 0.032, "P": 0.039, "O": 0.062}, "rms_displacement_by_axis_at_298_K_Å": {"Na": {"a": 0.165, "b": 0.165, "c": 0.122}, "Mo": {"a": 0.066, "b": 0.066, "c": 0.062}, "P": {"a": 0.067, "b": 0.067, "c": 0.071}, "O": {"a": 0.11, "b": 0.11, "c": 0.106}}}, "structure": {"cell": {"a": 15.146, "b": 8.654, "c": 8.919, "beta": 124.48}, "sites": [["Na", "4c", 0.2475, 0, 0.2507], ["Mo", "4c", 0.1058, 0.4968, 0.318], ["Mo", "4c", 0.1056, 0.9974, 0.8186], ["P", "2a", 0, 0.2067, 0], ["P", "2b", 0, 0.2889, 0.5], ["P", "4c", 0.1437, 0.8529, 0.4968], ["P", "4c", 0.1454, 0.64, 0.9983], ["O", "4c", 0.0416, 0.9127, 0.3217], ["O", "4c", 0.0475, 0.5766, 0.8246], ["O", "4c", 0.0614, 0.1894, 0.6719], ["O", "4c", 0.0631, 0.305, 0.174], ["O", "4c", 0.0834, 0.1078, 0.0003], ["O", "4c", 0.0828, 0.3891, 0.4982], ["O", "4c", 0.1459, 0.8828, 0.6662], ["O", "4c", 0.1481, 0.5986, 0.1674], ["O", "4c", 0.1523, 0.6756, 0.4867], ["O", "4c", 0.1523, 0.8171, 0.9948], ["O", "4c", 0.2372, 0.9266, 0.5029], ["O", "4c", 0.2436, 0.5718, 0.011]], "relaxed_in": "r²SCAN+U (U = 2.7 eV on Mo)", "starting_structure": "a measured one from the Crystallography Open Database"}, "ground_state": {"method": "r²SCAN+U", "program": "dft", "energy_above_hull_meV_per_atom": 0, "magnetic_order": "antiferromagnetic"}, "notes_on_the_results": {"notes": ["The zone's boundary is listed only where a wave doubles the cell. The softest mode there has 63% of its kinetic energy on O, 15% on P and 14% on Mo. O moves furthest.", "The forces are those of its calculated antiferromagnetic order at 0 K.", "Its d or f orbitals are ordered, and how its modes split depends on which of their states the search found.", "The remaining notes are on the crystal's structure and ground state.", "The crystal's relaxation began in space group R-3c with 36 atoms in the primitive cell, and didn't keep that symmetry."]}, "run_times": {"this_property": ["r²SCAN+U single point, 492 runs (spin-polarised): from 50 s (72 atoms, 24 k-points) to 7.8 min (144 atoms, 12 k-points) on 16 vCPUs, summing to 29 h.", "PBEsol+U single point, 2 runs (72 atoms, 12 k-points, spin-polarised): 19 to 52 s each on 16 vCPUs.", "PBEsol+U search for the lowest filling of the orbitals (72 atoms, 4 k-points, spin-polarised, light settings): 5.1 min on 16 vCPUs (Intel Xeon).", "PBEsol+U relaxation, 2 runs (72 atoms, spin-polarised): 87 s (36 k-points, 2 steps) and 3.7 min (12 k-points, 12 steps) on 16 vCPUs (Intel Xeon).", "PBEsol+U single point with band energies, 3 runs (72 atoms, 36 k-points, spin-polarised): from 1.9 min (bands at 15 k-points) to 3.0 min (bands at 50 k-points) on 16 vCPUs (Intel Xeon), summing to 6.9 min.", "PBEsol+U DFPT permittivity and Born charges with their ground state (72 atoms, 18 k-points, further k-points of its own for the field's response, spin-polarised): 8.4 min on 16 vCPUs (Intel Xeon).", "phonopy, phonon spectrum and thermal properties from given force constants (36 atoms): 68 s on 4 vCPUs (Intel Xeon).", "phonopy, phonon density of states from given force constants (36 atoms): 27 s on 4 vCPUs (Intel Xeon).", "phonopy, phonon dispersion from given force constants (36 atoms): 3 s on 4 vCPUs (Intel Xeon).", "Together these used 467 vCPU-hours."]}}